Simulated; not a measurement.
{"formula": "BaPt2O6", "space_group": "P-31m", "property": "orbital make-up of the electronic states", "method": {"name": "r²SCAN, with Löwdin's projections of the states", "program": "our DFT code", "known_error": "In our tests on 61 crystals, our DFT code and VASP agreed within 0.05 eV on a centre and 1 point on a share nine times in ten, but another choice of orbitals often changes a share by 10 to 60% of itself, and typically moves a centre by 0.1 eV, or by 0.3 for an early metal's d and 0.7 for a metal's p."}, "notes": ["Our DFT code projects the states on free atoms' orbitals, made orthogonal by Löwdin's method, and our own script averages over energy, so counts and shares are approximate.", "A shell's centre is the mean energy of the middle 80% of its filled states, over all its element's atoms, and its marks are the means around their 10% and 90% points. Its count includes its share of the bonds, so a formally empty shell has one too.", "What a shell has below the lowest energy that is counted, as in the 2s bands of N, O and F, is left out, so its count can be short.", "Energies are from the Fermi level, and states are counted down to −12 eV, or −17 for Ba 5p. A shell may have gaps between its marks, so its centre is a mean and needn't be a level. Weight in a distant band can pull a mark far out, and the centre too.", "Densities of states are of both spins, and are converged to about 5%, except beside narrow peaks and in dips. Those at the Fermi level are averaged over about 0.1 eV, so beside a steep edge they take in its tail.", "The rest of the states lies in shells that aren't named, such as most elements' outer s, or in no orbital, as between the atoms. Most metals' empty p shells aren't projected on, so their neighbours' counts and shares take in part of that weight.", "The empty d shell of Ba is projected on for the shares, and not for the counts.", "The d shell of Ba is wide enough to take in part of the neighbours' states, so its weight at the Fermi level can be too high.", "These states are calculated without spin–orbit coupling, which would split Ba 5p and Pt 5d.", "The remaining notes are on the crystal's structure and ground state.", "Without a U, r²SCAN can turn an insulating oxide or halide with moments into a metal.", "The magnetic orders were compared without spin–orbit coupling, which is strong on Pt, and can change which is lowest.", "r²SCAN can give a metal moments that are too large, or that the real one lacks, and can choose the wrong order."], "caution": "The crystal's structure or ground state is in some doubt; see the notes after the results.", "values": {"filled_shells": {"Ba 5p": {"electrons_per_atom": 5.9, "centre_eV": -11.18, "lower_mark_eV": -11.3, "upper_mark_eV": -10.0}, "Pt 5d": {"electrons_per_atom": 7.3, "centre_eV": -4.61, "lower_mark_eV": -7.2, "upper_mark_eV": -0.7}, "O 2p": {"electrons_per_atom": 4.9, "centre_eV": -3.52, "lower_mark_eV": -6.9, "upper_mark_eV": -0.8}}, "states_at_the_fermi_level_per_eV_per_atom": 0.077, "mean_states_per_eV_per_atom_in_ranges_from_the_fermi_level": {"−1.5 to 0 eV": 0.61, "−0.3 to 0 eV": 0.51, "0 to 0.3 eV": null, "0 to 1.5 eV": 0.15}, "shares_at_the_fermi_level_percent": {"O 2p": 61, "Pt 5d": 36, "Ba 5d": 1, "the rest": 2}, "states_at_the_fermi_level_per_eV_per_atom_of_its_element": {"Ba 5d": 0.01, "Pt 5d": 0.12, "O 2p": 0.07}}, "structure": {"cell": {"a": 5.273, "c": 5.731}, "sites": [["Ba", "1a", 0, 0, 0], ["Pt", "2d", "1/3", "2/3", 0.5], ["O", "6k", 0.3779, 0, 0.3107]], "relaxed_in": "r²SCAN", "starting_structure": "a calculated one from the Open Quantum Materials Database"}, "ground_state": {"method": "r²SCAN", "program": "our DFT code", "energy_above_hull_meV_per_atom": 45, "magnetic_order": "antiferromagnetic"}, "notes_on_the_results": {"notes": ["No value is given for the mean density of states from 0 to 0.3 eV, since the k-mesh may be too coarse for it.", "Within 1.5 eV of the Fermi level the density of states, per eV and atom and averaged over about 0.1 eV, is highest (1.07) at −0.50 eV. It stays above half of that from −0.88 to −0.18 eV. Within 1.5 eV of the Fermi level it is lowest (0.000) at the upper end of that range.", "The remaining notes are on the crystal's structure and ground state.", "The Pt ions lie on a symmetry axis and, by a rough count from the net moment, may have their d level partly filled, and no run started from a Jahn–Teller distortion that alternates from ion to ion. So r²SCAN could have missed a gap that needs such a distortion, or an order of the orbitals or charges."]}, "run_times": {"this_property": ["Our DFT code, r²SCAN single point with density of states, 2 runs (18 atoms, 192 k-points, 1,350-point k-mesh for the density of states, spin-polarised): 24 to 37 s each on 16 vCPUs (AMD EPYC).", "Of these, the runs added for the analysis of the shells (methods run: r²SCAN) used 9.9 vCPU-minutes.", "Of these, the runs added for the analysis of the Fermi level (methods run: r²SCAN) used 6.4 vCPU-minutes.", "A calculation may also rest on runs that weren't added for it."]}}